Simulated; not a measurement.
{"formula": "(C6H10N2)Br2", "space_group": "P-1", "property": "band gap", "method": {"name": "HSE06, without phonons or spin–orbit coupling, but for the values that name the coupling", "program": "dft", "known_error": "In our tests on crystals of molecules or rare-gas atoms, HSE06's gap was 2 to 4.6 eV narrower than our G₀W₀'s and 3.8 narrower than one measured band gap, though 0.3 above one edge of absorption."}, "notes": ["HSE06's band edges were sought on its k-mesh, at points where the ground state's bands lie at or near their edges, and where its own levels pointed to a narrower gap. So a place that symmetry doesn't fix is usually taken from those bands, and is only rough.", "Coordinates of k are in the reciprocal axes of the conventional cell."], "structure": {"cell": {"a": 4.445, "b": 6.086, "c": 8.5, "alpha": 103.7, "beta": 103.68, "gamma": 101.77}, "sites": [["C", "2i", 0.057, 0.2201, 0.1157], ["C", "2i", 0.177, 0.8447, 0.0403], ["C", "2i", 0.2296, 0.0639, 0.1535], ["H", "2i", 0.1042, 0.391, 0.2065], ["H", "2i", 0.3161, 0.7261, 0.0731], ["H", "2i", 0.3693, 0.1653, 0.4173], ["H", "2i", 0.3664, 0.7023, 0.6619], ["H", "2i", 0.4017, 0.9882, 0.6689], ["N", "2i", 0.4728, 0.136, 0.3182], ["Br", "2i", 0.1919, 0.3063, 0.6393]], "relaxed_in": "r²SCAN+rVV10", "starting_structure": "a measured one from the Crystallography Open Database"}, "values": {"band_gap_eV": 4.73, "gap_type": "indirect", "valence_top_at": "zone-boundary point k = (0.5, 0, 0)", "conduction_bottom_at": "zone-boundary point k = (0, 0.5, −0.5)", "least_direct_gap_eV": 4.86, "least_direct_gap_at": "near k = (0.02, 0.43, −0.47)", "band_gap_with_spin_orbit_eV": 4.68}, "ground_state": {"method": "r²SCAN+rVV10", "program": "dft", "energy_above_hull_meV_per_atom": 145, "band_gap_eV": 3.95, "magnetic_order": "none"}, "notes_on_the_results": {"notes": ["The gap with spin–orbit coupling is HSE06's, less the 0.05 eV that the coupling takes from the gap in r²SCAN on this structure.", "The remaining notes are on the crystal's structure and ground state.", "An estimate puts this formula's other structure higher. It rests on a stored DFT result in the DFT code's r²SCAN+D4, shifted by a fit to the scale of the DFT code's r²SCAN+rVV10. Only the shift depends on a structure that a learned potential relaxed."]}, "run_times": {"this_property": ["HSE06 single point with band energies (20 atoms, 30 k-points, bands at 10 k-points): 15 s on 16 vCPUs (AMD EPYC).", "r²SCAN single point (20 atoms, 60 k-points): 8 s on 4 vCPUs (AMD EPYC).", "r²SCAN single point (20 atoms, 216 k-points): 9 s on 16 vCPUs (AMD EPYC).", "r²SCAN single point with band energies, 3 runs (20 atoms, 60 k-points): from 8 s (bands at 54 k-points) to 10 s (bands at 185 k-points) on 16 vCPUs (AMD EPYC), summing to 27 s.", "r²SCAN+SOC single point with band energies (20 atoms, 60 k-points, with a search for the band edges over many further k-points): 9 s on 16 vCPUs (AMD EPYC).", "Together these used 17 vCPU-minutes.", "Of these, the runs added for a study of the band edges with spin–orbit coupling (methods run: r²SCAN, r²SCAN+SOC) used 13 vCPU-minutes.", "A calculation may also rest on runs that weren't added for it."]}}